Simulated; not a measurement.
{"formula": "Cu2CdGeTe2S2", "space_group": "C2", "property": "point defect", "of": {"defect": "F on Te's site"}, "method": {"name": "HSE06 supercell at one k-point, with the atoms held where r²SCAN left them after a search in PBEsol, and corrected for its size", "program": "VASP 6.6.1, with our DFT code for the band gap and the permittivities, and pydefect 0.10.1 for the correction"}, "notes": ["Only the nearest neighbours are listed, so longer bonds may be left out.", "The remaining notes are on the crystal's structure and ground state.", "r²SCAN puts Cu's and Ag's filled d levels too high, so such a compound's gap is typically 0.6 to 1.1 eV too narrow, and can close."], "caution": "Some of these results are doubtful; see the notes after them.", "values": {"host_band_gap_eV": 1.04, "stable_charges": null, "transition_levels": [{"charges": "+1/-1", "above_valence_band_eV": null, "below_conduction_band_eV": null}]}, "structure": {"cell": {"a": 12.505, "b": 5.831, "c": 5.839, "beta": 116.08}, "sites": [["Cu", "4c", 0.2502, 0, 0.3031], ["Cd", "2a", 0, 0.479, 0], ["Ge", "2b", 0, 0.0397, 0.5], ["Te", "4c", 0.142, 0.7794, 0.8721], ["S", "4c", 0.1306, 0.2427, 0.3984]], "relaxed_in": "r²SCAN", "starting_structure": "a calculated one from the Open Quantum Materials Database"}, "ground_state": {"method": "r²SCAN", "program": "our DFT code", "energy_above_hull_meV_per_atom": 41, "magnetic_order": "none"}, "notes_on_the_results": {"notes": ["Charges from +1 to −1 were calculated, in a supercell of 48 atoms whose images lie 10.8 Å apart. There, at one mean-value k-point, away from Γ, VASP relaxed eleven defect structures with PBEsol, and then, with r²SCAN, the best at each charge that the defect held. A relaxation stops, often at its first step in the second functional, once it is predicted to gain under 4 meV more in the first or 8 meV in the second, and that gain is counted. One that runs out of steps may have up to 50 meV left. The size correction (after Kumagai and Oba) uses a static permittivity of 12.1 to 13.6 by axis, from our DFT code's perturbation theory with r²SCAN. That functional gives this crystal a direct gap of only 0.41 eV, so the permittivity is a rough one, from a coarse k-mesh that avoids the points of high symmetry.", "VASP then ran HSE06 on three of the defect's structures and on the perfect cell, with the atoms held. Those are the states that were stable in r²SCAN or might become so, and the hybrid hasn't tested any other charge. The valence-band top is the perfect cell's highest level, moved by r²SCAN's step from its k-point to the true top, and the gap of 1.0 eV is HSE06's by our DFT code. These values leave out spin–orbit coupling, which narrows the ground state's gap by 0.05 eV.", "As the Fermi level rises through the gap, the defect's charge seems to go from +1 to −1. (+1/−1) isn't settled: at a charge of 0, not every starting structure settled in the search for a distortion that traps its electron. Whatever that state's energy, the charges +1 and −1 cross 0.83 eV above the valence-band top and 0.22 eV below the conduction-band bottom, so the donor level is at least that deep. The charge of −1 may not be stable at all, since the state at a charge of 0 may lie lower.", "Counting from the valence-band top, the study from r²SCAN's energies, in the same gap, has (+1/−1) unsettled at 0.72 eV.", "At a charge of +1, it has 1 Ge at 1.79 Å, where Te had 2 Cu at 2.60 Å, 1 Ge at 2.61 Å and 1 Cd at 2.82 Å (of which 2 Cu are now 3.56 to 3.61 Å away and 1 Cd is now 3.44 Å away), and lies 1.0 Å off the site. At a charge of −1, it has 1 Cu at 2.08 Å and 1 Cd at 2.16 Å, where Te had 2 Cu at 2.60 Å, 1 Ge at 2.61 Å and 1 Cd at 2.82 Å (of which 1 Cu is now 3.58 Å away and 1 Ge is now 2.96 Å away), and lies 1.1 Å off the site.", "Not every starting structure settled in the search for a distortion that traps an electron at a charge of +1, so a lower state at a charge of 0 may have been missed.", "These further numbers aren't settled. By HSE06's own states, at +1, 0 and −1, (+1/0) lies 0.32 eV inside the conduction band."], "on_the_method": {"known_error": "Twenty donors' levels were 0.13 eV from measured ones on average, but the eight deeper than 0.1 eV were 0.3 off and the worst 1.2."}}, "run_times": {"this_property": ["Our DFT code, r²SCAN single point (8 atoms, 48 k-points): 9 s on 4 vCPUs (AMD EPYC).", "Our DFT code, HSE06 single point with band energies (8 atoms, 75 k-points, bands at 1 k-point): 76 s on 16 vCPUs (AMD EPYC).", "Our DFT code, r²SCAN single point with band energies (8 atoms, 5×5×5 k-mesh, bands at 4 k-points): 16 s on 4 vCPUs (AMD EPYC).", "Our DFT code, r²SCAN DFPT permittivity and Born charges with their ground state (8 atoms, 48 k-points): 2.9 min on 16 vCPUs (AMD EPYC).", "Our DFT code, r²SCAN DFPT Γ-point phonons with their ground state (8 atoms, 48 k-points): 14 min on 16 vCPUs (AMD EPYC).", "pydefect, finite-size charge corrections, 15 runs: 2 to 4 s each on 4 vCPUs (AMD EPYC), summing to 35 s.", "Its runs, timed or not, include those on the perfect crystal, and the semilocal search for the defect's structures."]}}